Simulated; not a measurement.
{"title": "The residual resistivity of Cu (fcc) with Si on sites of Cu, 2.9 for each 100 of all its sites", "composition, at.%": {"Cu": 97.1, "Si": 2.9}, "the perfect crystal": "Cu (fcc), Fm-3m (225)", "series": ["The residual resistivity of Cu (fcc) with Si on sites of Cu", "The residual resistivity of Cu (fcc) with defects, about 3 for each 100 of all the crystal's sites", "The residual resistivity of metals with Si on sites of the host, about 3 for each 100 of all the crystal's sites"], "method": "The Kubo–Greenwood formula, summed by our own script on the levels and velocities of plane-wave PAW DFT in VASP 6.6.1, in r²SCAN, PBEsol and LDA, all on structures that PBEsol relaxed at 400 eV on 2×2×2 k-points. Each method has one self-consistent run on each cell, on 8 other inequivalent k-points, at 400 eV, with a Gaussian smearing of 0.1 eV and the PBE PAW datasets Si and Cu. The runs have no spin, and no moments were tried. A periodic cell conducts perfectly by itself, so each one's conductivity, as a mean over directions, was summed with an added scattering rate η of 0.1 to 0.5 eV (a Lorentzian's half width), and fitted to 1/(ρ + aη) + cη. The result is the cells' mean ρ, and the extrapolation is our own. The atoms are at rest, so it leaves out phonons, as well as grain boundaries, surfaces, spin–orbit coupling and localisation beyond the cell.", "structures found by": "Three supercells of different shapes each had 208 Cu sites. In each, 6 random Cu atoms were replaced by Si. Each cell was shaken and relaxed on the learned potential PET-MAD, and PBEsol then relaxed its atoms and its cell. The disorder is frozen in, and wasn't annealed. We didn't calculate whether the crystal would hold so much, or would hold it in this form, so a real film may instead have other defects, clusters or a second phase.", "our tests": "We compared about 680 of our results with about 3 defects for each 100 sites, in PBEsol, with the dilute limit by another method and program, which they needn't match exactly. In hosts with ample carriers, about 530 defects with no spin gave a median of 0.99 times that limit, with four fifths between 0.78 and 1.22 times, and all between 0.3 and 2.5. Another 70 weak scatterers, whose limit is under 5 µΩ·cm, gave 0.8 to 2.3 times, and 34 that were run with spin 0.2 to 1.9. In semimetals and other hosts with few carriers, 46 gave 0.1 to 3.3 times. That leaves out the cases that we call unresolved and ten whose guests lay in another place, and no larger amount was compared. The functionals share these errors, so their spread is no bound on them.", "lab check": "This method narrowly passed its lab check on crystals. r²SCAN (or PBEsol, for three with moments) was off by a factor of 1.32 on average, where our limit for passing is 1.35, against the measured residual resistivities of 21 crystals with 2 to 26% of vacancies or solutes. It gave 0.6 to 1.3 times the measured value, but 3.5 times for one nitride whose perfect crystal is unstable. It put in the right order all ten pairs that differ only in amount, and whose measured values differ by over 20%. None had interstitials or exchanged atoms, and none was of NiAl, TiN, Ru, Mo, Rh or Ir.", "results": {"r²SCAN": {"the residual resistivity, in µΩ·cm": 7.9, "the same from each cell alone, µΩ·cm": [8.7, 7.3, 7.7], "the same from η of 0.2 to 0.6 eV, µΩ·cm": 8.5, "the same for the perfect crystal, which should give zero, µΩ·cm": 0.0, "states at the Fermi level, per eV and atom": 0.29, "the perfect crystal's states there": 0.29}, "PBEsol": {"the residual resistivity, in µΩ·cm": 7.5, "the same from each cell alone, µΩ·cm": [8.4, 7.0, 7.3], "the same from η of 0.2 to 0.6 eV, µΩ·cm": 8.1, "the same for the perfect crystal, which should give zero, µΩ·cm": 0.0, "states at the Fermi level, per eV and atom": 0.3, "the perfect crystal's states there": 0.31}, "LDA": {"the residual resistivity, in µΩ·cm": 7.5, "the same from each cell alone, µΩ·cm": [8.3, 6.9, 7.3], "the same from η of 0.2 to 0.6 eV, µΩ·cm": 8.1, "the same for the perfect crystal, which should give zero, µΩ·cm": 0.0, "states at the Fermi level, per eV and atom": 0.3, "the perfect crystal's states there": 0.31}}, "the methods' range, as % of their mean": 5, "the resistivity over the number of defects for each 100 of all the sites, µΩ·cm": {"r²SCAN": 2.7, "PBEsol": 2.6, "LDA": 2.6}, "each element's rough share of the states at the Fermi level within the atoms' spheres, in r²SCAN, %": {"Cu": 98, "Si": 2}, "the relaxed cells, in PBEsol": {"density, g/cm³": 9.16, "the perfect crystal's density, g/cm³": 9.37, "swelling over the perfect crystal with as many sites, % by volume (unsure by 0.5 points or more)": 0.6, "the largest principal strain of any cell against the perfect crystal, at equal volumes, % (unsure by up to 2 points)": 0.4, "rms move of the atoms from their sites, Å": 0.02, "shortest and typical distance from an atom of the first element to the nearest of the second, Å": {"Si–Si": [2.67, 3.94], "Si–Cu": [2.44, 2.49], "Cu–Cu": [2.48, 2.51]}}, "the first cell": {"vectors, Å": [[3.566, -8.903, 8.915], [3.563, -7.131, -10.705], [12.481, 5.347, 0.004]], "atoms, Å": [["Si", 14.26, 0.0, -3.57], ["Si", 10.69, -7.12, 7.13], ["Si", 3.57, -1.84, -1.87], ["Si", 10.7, 1.79, 1.78], ["Si", 3.56, 0.13, 0.0], ["Si", 3.57, -1.84, 1.87], ["Cu", 16.04, -3.56, -8.93], ["Cu", 16.04, -5.35, -7.14], ["Cu", 16.04, -7.13, -5.35], ["Cu", 14.26, -10.66, -3.57], ["Cu", 16.05, -8.91, -3.57], ["Cu", 17.83, -7.13, -3.57], ["Cu", 14.26, -12.47, -1.79], ["Cu", 16.04, -10.69, -1.78], ["Cu", 17.83, -8.91, -1.78], ["Cu", 10.67, -5.36, -8.9], ["Cu", 12.48, -3.58, -8.92], ["Cu", 14.26, -1.77, -8.92], ["Cu", 8.92, -8.91, -7.13], ["Cu", 10.69, -7.13, -7.14], ["Cu", 12.48, -5.35, -7.14], ["Cu", 14.26, -3.57, -7.14], ["Cu", 8.92, -10.7, -5.35], ["Cu", 10.69, -8.91, -5.36], ["Cu", 12.47, -7.13, -5.36], ["Cu", 14.26, -5.35, -5.34], ["Cu", 16.04, -3.57, -5.36], ["Cu", 8.9, -12.46, -3.57], ["Cu", 10.7, -10.69, -3.57], ["Cu", 12.48, -8.9, -3.57], ["Cu", 14.26, -7.13, -3.57], ["Cu", 16.05, -5.35, -3.56], ["Cu", 8.9, -14.24, -1.78], ["Cu", 10.7, -12.43, -1.79], ["Cu", 12.49, -10.68, -1.78], ["Cu", 14.26, -8.9, -1.78], ["Cu", 16.05, -7.13, -1.78], ["Cu", 14.27, -10.69, 0.0], ["Cu", 16.04, -8.9, 0.0], ["Cu", 17.83, -7.13, 0.0], ["Cu", 5.39, -7.15, -8.93], ["Cu", 7.13, -5.31, -8.91], ["Cu", 8.92, -3.55, -8.92], ["Cu", 5.34, -8.91, -7.13], ["Cu", 7.13, -7.14, -7.11], ["Cu", 8.91, -5.35, -7.13], ["Cu", 10.7, -3.56, -7.13], ["Cu", 12.48, -1.79, -7.13], ["Cu", 14.26, 0.0, -7.15], ["Cu", 5.34, -10.7, -5.36], ["Cu", 7.13, -8.92, -5.32], ["Cu", 8.92, -7.13, -5.34], ["Cu", 10.7, -5.35, -5.36], ["Cu", 12.48, -3.56, -5.35], ["Cu", 14.26, -1.78, -5.35], ["Cu", 7.12, -10.69, -3.57], ["Cu", 8.92, -8.92, -3.57], ["Cu", 10.7, -7.13, -3.57], ["Cu", 12.47, -5.35, -3.57], ["Cu", 14.26, -3.58, -3.57], ["Cu", 7.13, -12.47, -1.78], ["Cu", 8.91, -10.69, -1.78], ["Cu", 10.7, -8.91, -1.78], ["Cu", 12.48, -7.13, -1.78], ["Cu", 14.26, -5.35, -1.78], ["Cu", 16.04, -3.56, -1.78], ["Cu", 7.14, -14.26, 0.0], ["Cu", 8.91, -12.46, 0.0], ["Cu", 10.7, -10.68, 0.0], ["Cu", 12.48, -8.91, 0.0], ["Cu", 14.26, -7.12, 0.0], ["Cu", 16.04, -5.34, 0.0], ["Cu", 12.48, -10.68, 1.79], ["Cu", 14.27, -8.91, 1.79], ["Cu", 16.04, -7.12, 1.79], ["Cu", 3.57, -7.14, -7.14], ["Cu", 5.35, -5.35, -7.13], ["Cu", 7.13, -3.56, -7.13], ["Cu", 5.34, -7.13, -5.34], ["Cu", 7.14, -5.35, -5.35], ["Cu", 8.92, -3.56, -5.35], ["Cu", 10.7, -1.78, -5.35], ["Cu", 12.48, 0.0, -5.34], ["Cu", 5.34, -8.91, -3.57], ["Cu", 7.14, -7.13, -3.57], ["Cu", 8.92, -5.34, -3.57], ["Cu", 10.7, -3.55, -3.57], ["Cu", 12.49, -1.77, -3.57], ["Cu", 5.35, -10.69, -1.79], ["Cu", 7.13, -8.91, -1.79], ["Cu", 8.91, -7.13, -1.79], ["Cu", 10.69, -5.35, -1.79], ["Cu", 12.48, -3.56, -1.79], ["Cu", 14.26, -1.79, -1.79], ["Cu", 7.13, -10.69, 0.0], ["Cu", 8.91, -8.91, 0.0], ["Cu", 10.7, -7.12, 0.0], ["Cu", 12.48, -5.34, 0.0], ["Cu", 14.26, -3.56, -0.01], ["Cu", 7.13, -12.48, 1.78], ["Cu", 8.92, -10.69, 1.78], ["Cu", 10.7, -8.9, 1.78], ["Cu", 12.48, -7.12, 1.78], ["Cu", 14.26, -5.34, 1.78], ["Cu", 16.04, -3.56, 1.78], ["Cu", 12.47, -8.9, 3.57], ["Cu", 14.26, -7.12, 3.57], ["Cu", 16.05, -5.34, 3.57], ["Cu", 3.56, -5.35, -5.35], ["Cu", 5.35, -3.57, -5.36], ["Cu", 7.13, -1.78, -5.34], ["Cu", 3.56, -7.13, -3.57], ["Cu", 5.37, -5.35, -3.57], ["Cu", 7.13, -3.56, -3.57], ["Cu", 8.91, -1.78, -3.56], ["Cu", 10.68, 0.0, -3.57], ["Cu", 12.49, 1.78, -3.57], ["Cu", 5.35, -7.13, -1.79], ["Cu", 7.13, -5.34, -1.78], ["Cu", 8.91, -3.56, -1.78], ["Cu", 10.7, -1.77, -1.78], ["Cu", 12.49, 0.0, -1.79], ["Cu", 5.35, -8.91, 0.0], ["Cu", 7.13, -7.13, -0.01], ["Cu", 8.91, -5.34, 0.0], ["Cu", 10.7, -3.56, 0.0], ["Cu", 12.48, -1.78, 0.0], ["Cu", 14.26, -0.01, 0.02], ["Cu", 5.34, -10.69, 1.78], ["Cu", 7.13, -8.9, 1.78], ["Cu", 8.91, -7.12, 1.78], ["Cu", 10.7, -5.34, 1.78], ["Cu", 12.48, -3.56, 1.78], ["Cu", 14.25, -1.78, 1.79], ["Cu", 7.13, -10.69, 3.53], ["Cu", 8.92, -8.9, 3.56], ["Cu", 10.7, -7.12, 3.55], ["Cu", 12.48, -5.34, 3.57], ["Cu", 14.26, -3.56, 3.57], ["Cu", 12.47, -7.12, 5.35], ["Cu", 14.26, -5.34, 5.35], ["Cu", 16.05, -3.56, 5.36], ["Cu", 14.26, 1.78, -5.35], ["Cu", 3.56, -3.59, -3.59], ["Cu", 5.35, -1.79, -3.57], ["Cu", 7.12, 0.0, -3.55], ["Cu", 3.56, -5.37, -1.79], ["Cu", 5.34, -3.56, -1.78], ["Cu", 7.14, -1.8, -1.77], ["Cu", 8.91, 0.01, -1.78], ["Cu", 10.72, 1.78, -1.8], ["Cu", 12.48, 3.57, -1.77], ["Cu", 3.56, -7.13, -0.01], ["Cu", 5.35, -5.35, -0.01], ["Cu", 7.11, -3.55, 0.0], ["Cu", 8.92, -1.78, 0.0], ["Cu", 10.71, 0.01, 0.0], ["Cu", 12.5, 1.79, 0.01], ["Cu", 5.35, -7.13, 1.78], ["Cu", 7.13, -5.34, 1.78], ["Cu", 8.91, -3.56, 1.78], ["Cu", 10.7, -1.8, 1.79], ["Cu", 12.47, 0.01, 1.79], ["Cu", 5.35, -8.9, 3.55], ["Cu", 7.14, -7.12, 3.57], ["Cu", 8.91, -5.34, 3.57], ["Cu", 10.7, -3.57, 3.57], ["Cu", 12.48, -1.78, 3.57], ["Cu", 14.26, 0.0, 3.57], ["Cu", 5.35, -10.66, 5.34], ["Cu", 7.14, -8.9, 5.32], ["Cu", 8.92, -7.12, 5.36], ["Cu", 10.7, -5.34, 5.36], ["Cu", 12.48, -3.56, 5.35], ["Cu", 14.27, -1.78, 5.36], ["Cu", 12.48, -5.35, 7.14], ["Cu", 14.26, -3.56, 7.14], ["Cu", 1.79, -3.56, -1.78], ["Cu", 5.31, -0.01, -1.77], ["Cu", 3.57, -3.59, -0.01], ["Cu", 5.27, -1.76, 0.0], ["Cu", 7.14, 0.0, -0.01], ["Cu", 8.91, 1.78, 0.0], ["Cu", 10.69, 3.56, 0.01], ["Cu", 3.57, -5.37, 1.79], ["Cu", 5.34, -3.56, 1.78], ["Cu", 7.14, -1.77, 1.76], ["Cu", 8.92, 0.01, 1.78], ["Cu", 3.56, -7.13, 3.57], ["Cu", 5.35, -5.34, 3.57], ["Cu", 7.13, -3.56, 3.56], ["Cu", 8.91, -1.77, 3.56], ["Cu", 10.7, 0.01, 3.56], ["Cu", 5.35, -7.13, 5.35], ["Cu", 7.14, -5.34, 5.34], ["Cu", 8.92, -3.56, 5.34], ["Cu", 10.7, -1.77, 5.34], ["Cu", 5.39, -8.91, 7.14], ["Cu", 7.11, -7.08, 7.12], ["Cu", 8.93, -5.33, 7.13], ["Cu", 1.86, -1.76, 0.0], ["Cu", 5.36, 1.79, -0.01], ["Cu", 1.81, -3.56, 1.78], ["Cu", 5.31, -0.01, 1.77], ["Cu", 3.57, -3.58, 3.59], ["Cu", 3.56, -5.35, 5.35], ["Cu", 3.57, -7.14, 7.13], ["Cu", 12.47, 5.34, 0.01]]}, "run_times": ["relaxations with the learned potential PET-MAD, and not DFT, 4 runs (208 atoms): 34 to 42 s each on 4 vCPUs (AMD EPYC).", "PBEsol relaxation, in VASP, 4 runs (208 atoms): 903 to 1,981 s each on 32 vCPUs (AMD EPYC, Intel Xeon).", "r²SCAN single point with optical matrix elements, in VASP, 6 runs (208 atoms): 2,275 to 5,980 s each on 32 vCPUs (AMD EPYC, Intel Xeon).", "PBEsol single point with optical matrix elements, in VASP, 6 runs (208 atoms): 2,152 to 3,609 s each on 32 vCPUs (AMD EPYC, Intel Xeon).", "LDA single point with optical matrix elements, in VASP, 6 runs (208 atoms): 1,738 to 4,268 s each on 32 vCPUs (AMD EPYC, Intel Xeon)."]}